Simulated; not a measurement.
{"formula": "Tl4TiS4", "space_group": "P2_1/c", "property": "effective masses", "method": {"name": "r²SCAN+rVV10 without spin–orbit coupling or phonons, as the bare bands' conductivity masses, averaged over each edge's carriers at 300 K", "program": "The DFT code and BoltzTraP2 26.3.1"}, "notes": ["A carrier's mass is the harmonic mean over directions.", "The distance to the next band is the least at one k-point, among the states within 0.1 eV of the edge.", "Spin–orbit coupling on its heavy atoms can change the masses markedly.", "Coordinates of k are in the reciprocal axes of the conventional cell.", "The remaining notes are on the crystal's structure and ground state.", "The gap in r²SCAN+rVV10 is typically 20 to 30% too narrow, by our tests.", "With spin–orbit coupling a gap in r²SCAN+rVV10 is usually too narrow, so it needn't be nearer the real one than the gap without."], "caution": "Some of these results are doubtful; see the notes after them.", "values": {"electron_mass_mₑ": 4.7, "electron_masses_by_direction_mₑ": {"along b": 3.6, "normal to the ab plane": 4.9, "along a": 6.6}, "electron_density_of_states_mass_mₑ": 7.0, "effective_density_of_conduction_states_at_300_K_per_cm3": 4.7e+20, "conduction_bottom_at": "near k = (0.19, 0.24, 0.36)", "distance_to_the_next_conduction_band_eV": 0.0, "hole_mass_mₑ": 3.2, "hole_masses_by_direction_mₑ": {"along b": 2.1, "at 7° from the normal to the bc plane": 2.9, "at 7° from c": 7.3}, "hole_density_of_states_mass_mₑ": 5.8, "effective_density_of_valence_states_at_300_K_per_cm3": 3.5e+20, "valence_top_at": "near k = (0.2, 0.17, 0.12)", "distance_to_the_next_valence_band_eV": 0.0}, "structure": {"cell": {"a": 8.313, "b": 8.178, "c": 15.227, "beta": 104.56}, "sites": [["Tl", "4e", 0.0285, -0.0011, 0.1259], ["Tl", "4e", 0.1906, 0.6035, 0.1299], ["Tl", "4e", 0.3879, 0.2097, 0.8571], ["Tl", "4e", 0.4029, 0.1758, 0.1094], ["Ti", "4e", 0.2088, 0.6117, 0.8788], ["S", "4e", 0.0437, 0.1763, 0.7134], ["S", "4e", 0.1782, 0.1122, 0.4618], ["S", "4e", 0.2996, 0.6682, 0.466], ["S", "4e", 0.3903, 0.5541, 0.795]], "relaxed_in": "r²SCAN+rVV10", "starting_structure": "a calculated one from the Materials Project"}, "ground_state": {"method": "r²SCAN+rVV10", "program": "dft", "energy_above_hull_meV_per_atom": 0, "magnetic_order": "none"}, "notes_on_the_results": {"notes": ["HSE06 puts the conduction bottom near k = (0, 0.33, 0), so the electrons' masses may differ from these.", "The remaining notes are on the crystal's structure and ground state.", "The ground state's band edges weren't searched for again with spin–orbit coupling, so its gap with that may be too wide."], "on_the_method": {"known_error": "We have no test on bands as narrow as its electrons' and holes', whose masses depend strongly on the functional, and whose real carriers often hop as small polarons."}}, "run_times": {"this_property": ["r²SCAN+rVV10 single point with band energies, 7 runs (36 atoms, 12 k-points): from 9 s (bands at 2 k-points) to 2.2 min (bands at 320 k-points) on 16 vCPUs (AMD EPYC), summing to 7.9 min.", "BoltzTraP2, band interpolation and Boltzmann transport (36 atoms, 22 bands, 472 irreducible k-points): 14 s on 4 vCPUs (AMD EPYC).", "Together these used 2.1 vCPU-hours."]}}